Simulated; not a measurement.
{"layers_of": "CH3C", "formula": "C2H3", "series": "Only the coverage changes.", "face": "Al₃Sc(111)", "about": "Part of a network of reactions for the thermal atomic layer deposition of Al3Sc on itself. The slab was cut from the crystal at rev-vdW-DF2's lattice (a = 4.094 Å), and is 7.3 Å thick, with its lowest 50% of atoms held and Al and Sc outermost. In rev-vdW-DF2 it had the lowest surface energy of 9 endings of 5 low-index faces that aren't polar, each in its smallest cell, at chemical potentials midway between those of the film's equilibria with its two neighbouring solids. In rev-vdW-DF2's tests of this slab with Cl, CO and an adatom, a finer k-mesh than the energies' moved an energy of adsorption by up to 0.03 eV (2.3%), a wider cell (where the site was the same) by 0.04 eV (2.8%), and more held layers by 0.11 eV (7.6%), where the percentages are of those energies' mean size.", "method": "Plane-wave PAW DFT in our DFT code. rev-vdW-DF2 made the structures and vibrations, from starts that learned potentials proposed, and r²SCAN+rVV10, optB88-vdW and RPBE are single points on those structures. optB88-vdW is close kin to rev-vdW-DF2, so their agreement shows little. RPBE has no dispersion, so it binds large fragments too weakly, to the slab and to each other. A star marks what is adsorbed. Energies are electronic, with no zero-point energy unless they say so. PET-MAD ran with D3 dispersion. The slab is Al48Sc16, with its lowest 32 atoms held, in a cell of 1.16 nm² by 25 Å, with a dipole correction. Its k-mesh is 2×2 shifted for structures and 3×3 shifted for energies, which are extrapolated from a Gaussian smearing of 0.2 eV. Each energy had a search for lower electronic states. rev-vdW-DF2's also tested for a magnet, and the other methods have spin only where it found one. Each layer is the lowest that was found with every copy whole and touching the slab, and with no atom of the slab over about 1.8 Å from its site. It has to repeat with the cell, so an order that doesn't fit is missed. Copies may not come within bonding distance, of about 1.25 single bonds, except by metal, Si or B atoms, or as bare P. Nothing here tests a layer against breaking up, or against a compound of the film.", "known_errors": ["Against 9 binding energies of H, O and small molecules on Ru, Rh and Ir, derived from measurements, the mean absolute error was 0.33 eV (29% of the mean size) in rev-vdW-DF2, 0.49 (43%) in r²SCAN+rVV10, 0.33 (29%) in optB88-vdW and 0.29 (25%) in RPBE. In rev-vdW-DF2, all of them were too strong. RPBE's error is mostly that of NH₃ and two alkanes, which it binds too weakly or not at all. In rev-vdW-DF2, 7 differences between them of over 0.2 eV (0.61 on average) were 25% off, and 100% had the right sign. So rev-vdW-DF2 missed our pass mark (0.2 eV and 25%, with differences under 50% off and 85% right in sign). Trends between faces are barely tested. No measured case had a halogen, a precursor or a large ligand, or was on Mo or a compound.", "Against the 7 densest layers seen in vacuum on Ru and Rh, the mean absolute error was 0.10 of a layer (17% of the mean size) in rev-vdW-DF2, 0.14 (23%) in r²SCAN+rVV10, 0.10 (17%) in optB88-vdW and 0.08 (14%) in RPBE. Ours end where one more molecule binds by under 30 kT, partly at assumed temperatures, and Cl's and Br's were 56% and 31% too dense in rev-vdW-DF2, though slow sticking may limit the measured ones. Against 2 measured falls of binding with coverage on Ru, the mean absolute error was 0.18 eV (41% of the mean size) in rev-vdW-DF2, 0.15 (34%) in r²SCAN+rVV10, 0.18 (40%) in optB88-vdW and 0.07 (16%) in RPBE. So rev-vdW-DF2 met our pass mark (20% in the layers, and 0.2 eV and 50% in the falls). No measured case was of a large ligand, or on Mo or a compound.", "For 42 random fragments and faces, a search twice as long from another seed differed by 0.010 eV a copy on average over 216 counts (4% of their mean change with coverage), and 0.24 at worst, where no atom of the slab had moved by over 0.8 Å. Where one had, it was 0.037 eV a copy on average over 69 counts (11% of their mean change with coverage), and 0.23 at worst.", "In 54 random cases with no spin in the narrower cells, VASP's r²SCAN+rVV10 gave the changes in a copy's mean energy with coverage within 0.011 eV of this program's on average (2.4% of their mean size), and 0.05 eV at worst."], "search": "At each count the learned potential PET-MAD began 64 to 96 relaxations, of ordered and random arrangements and of changes to the lowest. Another learned potential also ranked the lowest, with short anneals. DFT relaxed up to 7 of each count, and a lower one may exist.", "reaction": "2 CH4(g) → CH3C* + 2.5 H2(g)", "how_to_read": "A further copy's energy is the mean for those added since the row before. Structures have z from the clean slab's highest atom, and leave out H. Distances between copies leave out H. Only the last listed copy vibrates, with everything else still, and it needn't be a typical one.", "clean_face_in_rev-vdW-DF2": {"sides_Å": [[11.58, 0.0], [-5.79, 10.03]], "repeats_of_its_smallest_cell": 4, "work_function_eV": 4.43, "highest_atoms_Å": "Sc 0.00 0.00 -0.20; Sc -2.90 5.02 -0.20; Sc 5.79 0.00 -0.20; Sc 2.89 5.02 -0.20; Al -2.90 10.00 -0.02; Al -0.01 4.99 -0.02; Al 2.89 10.00 -0.02; Al 5.78 4.99 -0.02; Al 1.43 2.52 0.00; Al -1.46 7.53 0.00; Al 7.22 2.52 0.00; Al 4.33 7.53 0.00; Al -1.43 2.53 -0.02; Al -4.32 7.54 -0.02; Al 4.36 2.53 -0.02; Al 1.47 7.54 -0.02"}, "layers": [{"copies": 1, "per_nm²": 0.9, "each_further_copy_eV": {"rev-vdW-DF2": 2.01, "r²SCAN+rVV10": 2.25, "optB88-vdW": 1.93, "RPBE": 2.73, "range": "0.80 eV, 36% of their mean size (0.32 eV without RPBE)", "signs": "agree"}, "in_rev-vdW-DF2": {"copies_by_their_bonds": {"C to 1 Sc; C to 2 Al and 1 Sc; H to 1 Sc": 1}, "bonds_to_the_slab_Å": {"C–Al": "1.97", "C–Sc": "2.19 to 2.57", "H–Sc": "2.16"}, "mean_bader_charge_e": -1.79, "work_function_eV": 4.29, "largest_move_of_a_slab_atom_Å": 0.18, "the_last_copy's_wavenumbers_cm-1": "157 208 258 362 410 470 980 991 1067 1338 1393 1469 2409 2928 2976", "structure_Å": "C 10.03 0.89 1.18; C 10.86 0.42 2.33"}}, {"copies": 3, "per_nm²": 2.6, "each_further_copy_eV": {"rev-vdW-DF2": 1.92, "r²SCAN+rVV10": 2.13, "optB88-vdW": 1.83, "RPBE": 2.61, "range": "0.78 eV, 37% of their mean size (0.30 eV without RPBE)", "signs": "agree"}, "mean_of_all_copies_eV": {"rev-vdW-DF2": 1.95, "r²SCAN+rVV10": 2.17, "optB88-vdW": 1.86, "RPBE": 2.65}, "in_rev-vdW-DF2": {"copies_by_their_bonds": {"C to 2 Al and 1 Sc": 1, "C to 1 Sc; C to 2 Al and 1 Sc; H to 1 Sc": 1, "C to 3 Al and 1 Sc": 1}, "bonds_to_the_slab_Å": {"C–Al": "1.96 to 2.21", "C–Sc": "2.10 to 2.58", "H–Sc": "2.17"}, "to_the_nearest_other_copy_Å": "3.59 to 4.30", "mean_bader_charge_e": -1.89, "work_function_eV": 4.09, "largest_move_of_a_slab_atom_Å": 0.54, "the_last_copy_is_bonded": "C to 3 Al and 1 Sc", "the_last_copy's_wavenumbers_cm-1": "82 158 224 291 359 554 980 1004 1008 1366 1396 1433 2745 2911 2957", "structure_Å": "C -2.94 6.80 1.16; C -2.88 7.27 2.61; C 1.25 5.79 1.16; C 2.12 5.43 2.34; C 0.03 2.42 0.86; C 0.08 2.02 2.34"}}, {"copies": 4, "per_nm²": 3.4, "each_further_copy_eV": {"rev-vdW-DF2": 1.79, "r²SCAN+rVV10": 1.94, "optB88-vdW": 1.69, "RPBE": 2.56, "range": "0.87 eV, 44% of their mean size (0.25 eV without RPBE)", "signs": "agree"}, "mean_of_all_copies_eV": {"rev-vdW-DF2": 1.91, "r²SCAN+rVV10": 2.11, "optB88-vdW": 1.82, "RPBE": 2.63}, "in_rev-vdW-DF2": {"copies_by_their_bonds": {"C to 3 Al and 1 Sc": 2, "C to 1 Sc; C to 3 Al and 1 Sc": 1, "C to 1 Sc; C to 2 Al and 1 Sc; H to 1 Sc": 1}, "bonds_to_the_slab_Å": {"C–Al": "1.97 to 2.25", "C–Sc": "2.20 to 2.81", "H–Sc": "2.19"}, "to_the_nearest_other_copy_Å": "3.60 to 3.69", "mean_bader_charge_e": -2.04, "work_function_eV": 3.81, "largest_move_of_a_slab_atom_Å": 0.74, "the_last_copy_is_bonded": "C to 1 Sc; C to 2 Al and 1 Sc; H to 1 Sc", "the_last_copy's_wavenumbers_cm-1": "168 187 246 332 425 524 958 990 1036 1343 1391 1461 2412 2921 2967", "structure_Å": "C -3.63 8.82 0.85; C -3.76 8.95 2.38; C -0.11 7.74 0.94; C -0.04 8.38 2.33; C -0.77 3.96 0.89; C -1.07 3.90 2.41; C 2.75 3.24 1.15; C 2.84 4.19 2.32"}}, {"copies": 6, "per_nm²": 5.2, "mean_of_all_copies_eV": {"rev-vdW-DF2": 1.93, "r²SCAN+rVV10": 2.13, "optB88-vdW": 1.83, "RPBE": 2.7}, "in_rev-vdW-DF2": {"copies_by_their_bonds": {"C to 3 Al and 1 Sc": 3, "C to 1 Sc; C to 2 Al and 1 Sc; H to 1 Sc": 2, "C to 1 Sc; C to 3 Al and 1 Sc": 1}, "bonds_to_the_slab_Å": {"C–Al": "1.92 to 2.22", "C–Sc": "2.19 to 2.82", "H–Sc": "2.15 to 2.19"}, "to_the_nearest_other_copy_Å": "3.40 to 3.68", "mean_bader_charge_e": -2.05, "work_function_eV": 3.69, "largest_move_of_a_slab_atom_Å": 0.86, "the_last_copy_is_bonded": "C to 1 Sc; C to 2 Al and 1 Sc; H to 1 Sc", "the_last_copy's_wavenumbers_cm-1": "186 213 220 366 389 557 981 1008 1072 1365 1391 1470 2579 2912 2958", "structure_Å": "C -0.74 3.96 0.95; C -0.69 3.67 2.48; C 5.85 2.34 0.93; C 5.98 2.39 2.47; C -3.68 8.83 0.79; C -3.99 9.28 2.23; C 2.62 3.38 1.18; C 2.79 4.38 2.28; C -0.14 7.87 1.03; C -0.07 8.52 2.42; C 7.06 5.56 1.19; C 7.97 5.40 2.38"}}, {"copies": 7, "per_nm²": 6.0, "mean_of_all_copies_eV": {"rev-vdW-DF2": 1.93, "r²SCAN+rVV10": 2.14, "optB88-vdW": 1.83, "RPBE": 2.71}, "in_rev-vdW-DF2": {"copies_by_their_bonds": {"C to 3 Al and 1 Sc": 3, "C to 1 Sc; C to 2 Al and 1 Sc; H to 1 Sc": 2, "C to 2 Al and 1 Sc": 1, "C to 1 Sc; C to 3 Al and 1 Sc": 1}, "bonds_to_the_slab_Å": {"C–Al": "1.93 to 2.22", "C–Sc": "2.17 to 2.82", "H–Sc": "2.15 to 2.20"}, "to_the_nearest_other_copy_Å": "3.37 to 3.65", "mean_bader_charge_e": -2.0, "work_function_eV": 3.76, "largest_move_of_a_slab_atom_Å": 0.88, "the_last_copy_is_bonded": "C to 1 Sc; C to 2 Al and 1 Sc; H to 1 Sc", "the_last_copy's_wavenumbers_cm-1": "191 207 218 368 393 554 973 1011 1071 1367 1389 1468 2597 2918 2961", "structure_Å": "C -0.27 8.38 1.15; C -0.07 9.38 2.26; C -0.75 3.80 0.81; C -0.88 4.17 2.30; C 7.20 5.64 1.23; C 6.99 5.51 2.74; C 2.96 7.34 0.91; C 3.06 7.40 2.45; C -3.57 9.02 0.96; C -3.50 8.80 2.51; C 2.77 2.85 1.01; C 2.88 3.50 2.39; C 9.97 0.52 1.18; C 10.87 0.33 2.37"}}, {"copies": 8, "per_nm²": 6.9, "mean_of_all_copies_eV": {"rev-vdW-DF2": 1.93, "r²SCAN+rVV10": 2.15, "optB88-vdW": 1.82, "RPBE": 2.7}, "in_rev-vdW-DF2": {"copies_by_their_bonds": {"C to 2 Al and 1 Sc": 4, "C to 3 Al and 1 Sc": 4}, "bonds_to_the_slab_Å": {"C–Al": "1.96 to 2.13", "C–Sc": "2.19 to 2.33"}, "to_the_nearest_other_copy_Å": "3.44 to 3.45", "mean_bader_charge_e": -1.99, "work_function_eV": 3.88, "largest_move_of_a_slab_atom_Å": 0.62, "the_last_copy_is_bonded": "C to 2 Al and 1 Sc", "the_last_copy's_wavenumbers_cm-1": "124 160 197 333 362 509 984 990 1014 1345 1423 1435 2874 2905 2930", "structure_Å": "C 10.03 0.52 1.29; C 9.92 0.63 2.82; C 7.13 5.53 1.30; C 7.01 5.64 2.82; C 2.91 7.41 0.80; C 3.16 6.99 2.26; C -3.72 8.86 0.79; C -3.96 9.28 2.26; C 5.81 2.39 0.80; C 6.05 1.97 2.26; C -0.83 3.85 0.79; C -1.08 4.27 2.25; C -0.34 8.43 1.29; C -0.30 8.28 2.82; C 2.56 3.42 1.29; C 2.59 3.27 2.82"}}, {"copies": 9, "per_nm²": 7.7, "mean_of_all_copies_eV": {"rev-vdW-DF2": 2.07, "r²SCAN+rVV10": 2.28, "optB88-vdW": 1.96, "RPBE": 2.9}, "in_rev-vdW-DF2": {"copies_by_their_bonds": {"C to 2 Al and 1 Sc": 3, "C to 3 Al and 1 Sc": 2, "C to 1 Sc; C to 3 Al and 1 Sc; H to 1 Sc": 2, "C to 1 Sc; C to 3 Al and 1 Sc": 1, "C to 3 Al": 1}, "bonds_to_the_slab_Å": {"C–Al": "1.92 to 2.17", "C–Sc": "2.09 to 2.76", "H–Sc": "2.26"}, "to_the_nearest_other_copy_Å": "3.00 to 3.45", "mean_bader_charge_e": -2.03, "work_function_eV": 3.73, "largest_move_of_a_slab_atom_Å": 1.26, "the_last_copy_is_bonded": "C to 3 Al", "the_last_copy's_wavenumbers_cm-1": "189 208 303 309 401 537 961 978 998 1346 1437 1447 2907 2968 2987", "structure_Å": "C 2.50 3.49 1.20; C 2.65 3.39 2.72; C -0.83 3.76 0.85; C -0.62 3.63 2.39; C 5.80 2.62 0.76; C 6.01 2.44 2.29; C -3.72 9.11 0.98; C -4.21 9.68 2.32; C -2.22 6.52 0.82; C -2.50 6.06 2.28; C 2.85 7.43 0.73; C 2.76 6.93 2.19; C 10.01 0.47 1.27; C 9.72 0.52 2.77; C 0.02 8.96 1.43; C 0.21 8.95 2.95; C 6.04 6.12 1.08; C 5.86 6.05 2.61"}}, {"copies": 10, "per_nm²": 8.6, "mean_of_all_copies_eV": {"rev-vdW-DF2": 2.16, "r²SCAN+rVV10": 2.35, "optB88-vdW": 2.05, "RPBE": 3.03}, "in_rev-vdW-DF2": {"copies_by_their_bonds": {"C to 3 Al and 1 Sc": 5, "C to 2 Al and 1 Sc": 2, "C to 1 Sc; C to 3 Al and 1 Sc; H to 1 Sc": 2, "C to 1 Sc; C to 3 Al and 2 Sc; H to 1 Sc": 1}, "bonds_to_the_slab_Å": {"C–Al": "1.92 to 2.17", "C–Sc": "2.14 to 2.70", "H–Sc": "2.16 to 2.28"}, "to_the_nearest_other_copy_Å": "2.93 to 3.27", "work_function_eV": 3.52, "largest_move_of_a_slab_atom_Å": 1.07, "the_last_copy_is_bonded": "C to 3 Al and 1 Sc", "the_last_copy's_wavenumbers_cm-1": "147 235 278 310 471 553 937 1003 1007 1355 1440 1443 2923 2967 2994", "structure_Å": "C 3.39 1.50 0.75; C 3.15 1.45 2.30; C 5.46 8.04 1.32; C 5.45 8.13 2.84; C -2.31 4.08 0.87; C -2.80 4.78 2.14; C 0.11 6.43 0.20; C 0.30 6.30 1.74; C 0.84 9.32 0.97; C 1.06 9.25 2.51; C 0.60 3.38 1.02; C 0.56 3.36 2.58; C 6.14 3.09 0.71; C 6.17 2.58 2.16; C 4.07 5.14 1.02; C 4.08 5.20 2.57; C 9.76 0.73 1.60; C 9.63 0.79 3.13; C -2.69 8.06 0.93; C -2.67 8.21 2.48"}}, {"copies": 11, "per_nm²": 9.5, "mean_of_all_copies_eV": {"rev-vdW-DF2": 2.21, "r²SCAN+rVV10": 2.39, "optB88-vdW": 2.1, "RPBE": 3.13}, "in_rev-vdW-DF2": {"copies_by_their_bonds": {"C to 3 Al and 1 Sc": 5, "C to 1 Sc; C to 3 Al and 1 Sc; H to 1 Sc": 2, "C to 1 Sc; C to 3 Al and 1 Sc": 1, "C to 1 Sc; C to 3 Al and 2 Sc; H to 1 Sc": 1, "C to 2 Al and 1 Sc": 1, "C to 1 Al and 1 Sc; C to 3 Al and 2 Sc": 1}, "bonds_to_the_slab_Å": {"C–Al": "1.91 to 2.54", "C–Sc": "2.12 to 2.80", "H–Sc": "2.10 to 2.19"}, "to_the_nearest_other_copy_Å": "2.90 to 3.18", "work_function_eV": 3.3, "largest_move_of_a_slab_atom_Å": 1.8, "the_last_copy_is_bonded": "C to 1 Al and 1 Sc; C to 3 Al and 2 Sc", "the_last_copy's_wavenumbers_cm-1": "213 255 264 306 545 597 899 981 1017 1361 1412 1458 2881 2922 3041", "structure_Å": "C -2.50 5.65 1.14; C -2.52 5.15 2.60; C 3.69 5.11 0.97; C 3.22 4.97 2.44; C -5.43 10.65 0.87; C -5.59 10.45 2.40; C 6.81 0.25 0.85; C 6.85 0.33 2.40; C -2.52 8.77 1.06; C -2.25 8.77 2.60; C 3.16 8.32 0.74; C 3.32 8.40 2.28; C 0.10 3.56 0.97; C 0.11 3.44 2.52; C 6.27 3.62 0.94; C 6.29 3.43 2.49; C 3.18 1.80 0.21; C 3.44 1.69 1.73; C 6.20 7.05 2.32; C 6.14 7.10 3.86; C 0.16 6.69 0.21; C 0.39 6.77 1.76"}}, {"copies": 12, "per_nm²": 10.3, "mean_of_all_copies_eV": {"rev-vdW-DF2": 2.35, "r²SCAN+rVV10": 2.52, "optB88-vdW": 2.24, "RPBE": 3.32}, "in_rev-vdW-DF2": {"copies_by_their_bonds": {"C to 3 Al and 1 Sc": 5, "C to 2 Al and 1 Sc": 2, "C to 1 Al and 1 Sc; C to 3 Al and 2 Sc; H to 1 Sc": 1, "C to 3 Al and 2 Sc": 1, "C to 1 Sc; C to 3 Al and 1 Sc": 1, "C to 1 Sc; C to 3 Al and 1 Sc; H to 1 Sc": 1, "C to 1 Al; C to 3 Al and 1 Sc": 1}, "bonds_to_the_slab_Å": {"C–Al": "1.92 to 2.54", "C–Sc": "2.11 to 2.67", "H–Sc": "2.14 to 2.15"}, "to_the_nearest_other_copy_Å": "2.92 to 3.14", "work_function_eV": 3.36, "largest_move_of_a_slab_atom_Å": 1.44, "the_last_copy_is_bonded": "C to 3 Al and 1 Sc", "the_last_copy's_wavenumbers_cm-1": "251 269 298 331 443 676 952 964 1023 1356 1430 1448 2947 2989 3039", "structure_Å": "C 8.80 1.46 0.25; C 9.04 1.48 1.79; C -2.69 8.22 1.33; C -2.69 8.48 2.87; C -0.18 6.55 0.62; C -0.07 6.37 2.19; C 3.09 1.46 0.24; C 2.85 1.36 1.80; C 5.76 9.54 1.64; C 5.65 9.72 3.17; C 8.36 4.45 0.72; C 8.49 4.85 2.21; C 2.50 4.35 0.68; C 2.99 4.64 2.10; C 5.73 6.65 0.93; C 5.82 6.56 2.51; C -0.11 3.07 0.83; C 0.06 3.06 2.37; C 6.12 -0.20 1.57; C 6.15 -0.09 3.11; C 2.81 7.93 0.98; C 2.69 7.92 2.53; C 5.68 3.22 0.77; C 5.78 2.99 2.30"}}], "denser_layers": "With 13 copies PET-MAD's relaxations left no such layer: two copies came within bonding distance (32 starts). DFT didn't try that count. So the last row is where the search ended, and a real layer may saturate before or after it.", "unevenness": "In rev-vdW-DF2 these counts lie above patches of a thinner and a denser layer: 9 (0.25 eV a cell). Either the copies gather into islands, or the denser layer rebuilds the face, or the cell or the search missed a lower arrangement.", "lower_structures": ["In rev-vdW-DF2, with 12 in the cell, a start in which one of the slab's atoms left its site ended 0.95 eV a cell lower, so that layer is at best metastable."], "whether_the_methods_agree_on_further_copies": {"margin_eV": 0.05, "on_each_member's_sign": {"agree": 3, "disagree": 0}, "on_each_pair's_order": {"agree": 2, "disagree": 0, "too_close_to_tell": 1}}, "doubts": ["Some of these results are doubtful; see the notes after them."], "notes_on_the_results": {"doubts": ["With 6, 7, 9, 10, 11, 12 in the cell, atoms of the slab move by up to 1.8 Å, which the listed structures don't show. So those energies include a lifting of atoms or a rebuilding of the face, which wasn't searched for itself. They can lie several eV a cell above the lowest, so no further copy's energy is listed between such a row and the next."]}, "run_times": ["a search for a fragment's layers with the learned potential PET-MAD (144 atoms): 3,829 s on 16 vCPUs (AMD EPYC).", "anneals by molecular dynamics, and relaxations with a learned potential, and not DFT, 10 runs (69 to 124 atoms): 95 to 170 s each on one shared H100.", "relaxations with a learned potential, and not DFT, 10 runs (69 to 124 atoms): 2 to 3 s each on one shared H100.", "rev-vdW-DF2 relaxation of a slab in our DFT code, 46 runs (64 to 124 atoms): 17 to 312 s each on 16 vCPUs (AMD EPYC).", "rev-vdW-DF2 single point on a slab in our DFT code, with a search for lower electronic states, 12 runs (64 to 124 atoms): 14 to 230 s each on 16 vCPUs (AMD EPYC).", "r²SCAN+rVV10 single point on a slab in our DFT code, with a search for lower electronic states, 11 runs (64 to 124 atoms): 59 to 128 s each on 16 vCPUs (AMD EPYC).", "optB88-vdW single point on a slab in our DFT code, with a search for lower electronic states, 11 runs (64 to 124 atoms): 23 to 48 s each on 16 vCPUs (AMD EPYC).", "RPBE single point on a slab in our DFT code, with a search for lower electronic states, 11 runs (64 to 124 atoms): 12 to 38 s each on 16 vCPUs (AMD EPYC).", "rev-vdW-DF2 force constants of an adsorbate by finite differences in our DFT code, 10 runs (69 to 124 atoms): 269 to 428 s each on 16 vCPUs (AMD EPYC)."]}